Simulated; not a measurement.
{"series": "Two layers of HfSe₂, antiparallel", "what_changes": "the density of added electrons", "about": "These values are gathered from the members' own records, and the series may have further members that aren't given here. A pair of members is compared in the methods that have both. The methods disagree on it if two put it in opposite orders, each by more than any stated margin, and it's otherwise too close to tell if one is within that margin. Signs are counted likewise. A percentage is null where the mean size is within the margin. Agreement between methods doesn't show that they're right.", "quantities": [{"quantity": "the potential's step in the first hollow (AbC AcB), in mV", "methods_and_checks": ["Plane-wave PAW DFT in VASP, for free-standing layers with static nuclei, each in its method's own structure. Each layer's type of structure is assumed, and it may never have been made in that form. A stacking's letters are its planes' sites from the bottom, with capitals for the anions and a space between layers. A step is the electrostatic potential in the vacuum above less that below. With carriers, r²SCAN+rVV10's steps are 38% off those measured in bilayers over one gate, and mostly too high. The atoms are held."], "members": [{"member": "−3×10¹³ electrons/cm²", "r²SCAN+rVV10": 26.4, "LDA": 61.5}, {"member": "−1×10¹³ electrons/cm²", "r²SCAN+rVV10": 33.9, "LDA": 78.2}, {"member": "−0.3×10¹³ electrons/cm²", "r²SCAN+rVV10": 47.0, "LDA": 97.9}, {"member": "0×10¹³ electrons/cm²", "r²SCAN+rVV10": 59.9, "LDA": 106.2}, {"member": "+0.3×10¹³ electrons/cm²", "r²SCAN+rVV10": 41.0, "LDA": 91.0}, {"member": "+1×10¹³ electrons/cm²", "r²SCAN+rVV10": 23.1, "LDA": 59.8}, {"member": "+3×10¹³ electrons/cm²", "r²SCAN+rVV10": 11.6, "LDA": 32.5}], "agreement": {"margin": 0.5, "all methods": {"on_each_member's_sign": {"agree": 7, "disagree": 0}, "on_each_pair's_order": {"agree": 21, "disagree": 0}}, "LDA against r²SCAN+rVV10": {"on_each_member's_sign": {"agree": 7, "disagree": 0}, "on_each_pair's_order": {"agree": 21, "disagree": 0}, "mean_difference": 40.6, "mean_absolute_difference_as_percent_of_the_mean_size": 117.0, "mean_absolute_difference_in_changes_between_members_as_percent_of_their_mean_size": 62.4}}}, {"quantity": "the energy of the bridge over the first hollow (AbC AcB), in meV per cell"}]}